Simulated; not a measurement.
{"formula": "Ac2CuAlO6", "space_group": "P4/mmm", "property": "magnetic ground state among collinear orders", "method": {"name": "r²SCAN", "program": "dft", "known_error": "On insulators without a U in our tests, it told rightly whether a magnet has a net moment or is an antiferromagnet in 124 of 135, missed measured ordered moments by 0.4 μB on average, and gave an order to 9 of 22 that really have none."}, "notes": ["The moments are spins alone, and a site's is that within a sphere whose radius is about 0.4 of its atom's shortest bond.", "A label such as O3 counts that element's sites, in the structure's order.", "The values with spin–orbit coupling rest on a further run, with no atom moved and the spins started along c. All the others leave it out."], "caution": "Some of these results are doubtful; see the notes after them.", "structure": {"cell": {"a": 3.892, "c": 7.772}, "sites": [["Cu", "1a", 0, 0, 0], ["Al", "1b", 0, 0, 0.5], ["Ac", "2h", 0.5, 0.5, 0.2483], ["O", "2e", 0, 0.5, 0.5], ["O", "2f", 0, 0.5, 0], ["O", "2g", 0, 0, 0.2551]], "relaxed_in": "r²SCAN", "starting_structure": "a calculated one from the Alexandria database"}, "values": {"magnetic_order": "antiferromagnetic", "kind_of_order_is_decided_in_this_method": true, "net_moment_μB_per_formula_unit": 0.0, "site_moments_μB": {"Cu": [0.78, -0.78], "O3": [0.09, -0.09]}, "with_spin_orbit": {"sizes_of_spin_moments_μB": {"Cu": 0.78}}, "without_it_on_the_same_k_points": {"sizes_of_spin_moments_μB": {"Cu": 0.78}}, "list_of_orders": [{"order": "the ground state's order (spins opposed in all of the Cu–Cu pairs at 3.89 Å and all at 7.81 Å)", "energy_meV_per_magnetic_atom": -142}, {"order": "spins opposed in all of the Cu–Cu pairs at 3.89 Å and none at 7.81 Å", "energy_meV_per_magnetic_atom": -142}, {"order": "spins opposed in half of the Cu–Cu pairs at 3.89 Å and all at 7.81 Å (0.5 μB on Cu)", "energy_meV_per_magnetic_atom": -33}, {"order": "spins opposed in half of the Cu–Cu pairs at 3.89 Å and none at 7.81 Å (0.5 μB on Cu)", "energy_meV_per_magnetic_atom": -30}, {"order": "parallel spins (0.4 μB on Cu)", "energy_meV_per_magnetic_atom": 0}]}, "ground_state": {"method": "r²SCAN", "program": "dft", "energy_above_hull_meV_per_atom": 17}, "notes_on_the_results": {"notes": ["By their coarse meshes of k-points, the list's energies can be several meV off.", "Spins are opposed in all of the Cu–Cu pairs at 3.89 Å and in none at 5.50 Å. The spins form alternating (111) layers, 2.6 Å apart. The pairs that O bridges at over 140° are Cu–O–Cu at 3.89 Å (180°), all opposed.", "This is the lowest state found from eight collinear starts. The list's distances and energies, per Cu, are from rougher runs with fewer k-points, on the structure relaxed from parallel spins. With the two compared states relaxed and with the full k-points, this state lies 149 meV per Cu below parallel spins. The list leaves out further states, from −1.8 up. In the list, the states at −33, −30 and 0 are metals.", "Without a U, the gap in r²SCAN of a compound with moments on an open d shell can be several times too narrow."]}}